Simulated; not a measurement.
{"formula": "ZrCu2", "space_group": "Cmcm", "property": "electric field gradients and quadrupole couplings", "method": {"name": "r²SCAN", "program": "dft", "known_error": "In our tests on 74 crystals, 83 quadrupole couplings of various elements lay typically 10% from the measured ones, and within 25% four times in five, though small ones can be far off."}, "notes": ["The gradients are for atoms at rest. Vzz is the tensor's principal value of largest size. A coupling is the size of eQVzz/h, for the isotope's tabulated quadrupole moment Q (Stone, IAEA, INDC(NDS)-0833, 2021)."], "caution": "Some of these results are doubtful; see the notes after them.", "structure": {"cell": {"a": 8.466, "b": 4.687, "c": 4.593}, "sites": [["Zr", "4c", 0, 0.2308, 0.25], ["Cu", "8g", 0.1815, 0.7077, 0.25]], "relaxed_in": "r²SCAN", "starting_structure": "a calculated one from the Materials Project"}, "values": {"sites": {"Zr": {"Vzz_1e21_V_per_m2": 4.19, "asymmetry": 0.02, "isotope": "91Zr", "quadrupole_coupling_size_MHz": 17.8, "highest_NQR_line_MHz": 5.35}, "Cu": {"Vzz_1e21_V_per_m2": 3.72, "asymmetry": 0.07, "Vzz_axis": "along a (towards a neighbouring Zr)", "isotope": "63Cu", "quadrupole_coupling_size_MHz": 19.8, "highest_NQR_line_MHz": 9.91}}}, "ground_state": {"method": "r²SCAN", "program": "dft", "energy_above_hull_meV_per_atom": 66, "magnetic_order": "none"}, "notes_on_the_results": {"notes": ["By Löwdin's projections, Cu's d orbitals hold 9.68 electrons, and dxy + dx²−y² − (dxz + dyz)/2 − dz² is +0.05, with z along the axis of Vzz. These counts move charge from anions to cations, so they compare only between sites with like neighbours, and to about 0.03 electron. A positive imbalance makes Vzz more positive, but uneven p orbitals, which aren't counted, often outweigh it.", "At Zr, a coarser mesh of k-points may change the gradient by up to a quarter, or by 0.04 × 10²¹ V/m² where it is small.", "The remaining notes are on the crystal's structure and ground state.", "Another structure of this formula, one from Alexandria in space group P6/mmm, lies 43 meV per atom below the crystal."]}, "run_times": {"this_property": ["r²SCAN single point with electric field gradients (6 atoms, 4,320 k-points): 19 s on 16 vCPUs (Intel Xeon).", "r²SCAN single point with electric field gradients (6 atoms, 2,000 k-points): 40 s on 4 vCPUs (Intel Xeon).", "r²SCAN single point (6 atoms, 972 k-points): 33 s on 4 vCPUs (Intel Xeon).", "Together these used 9.9 vCPU-minutes."]}}